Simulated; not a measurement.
{"material": "amorphous Ge₃₈Sb₂₇Se₃₅", "family": "selector and phase-change alloys", "design": {"base": "Ge", "second": "Sb", "second_percent": 27, "third": "Se", "third_percent": 35, "fourth": null, "fourth_percent": 0}, "nominal_atomic_percent": {"Ge": 38.0, "Sb": 27.0, "Se": 35.0}, "method": "One cell of this glass, which learned potentials quenched from the melt and DFT then relaxed. One cell's values scatter about the glass's. The melts were cooled under a load, which was chosen to bring six trial glasses near their measured densities. So fast a quench leaves more disorder than a real glass has, and the composition may really crystallise or unmix. The cells were relaxed in r²SCAN+rVV10 at one k-point, without spin, first by VASP and then more tightly by our DFT code, which moved this cell's atoms by up to 0.45 Å. The density, the neighbours, the spectrum and HSE06's levels are our DFT code's, of the cells as it left them. The moduli, the formation energy and any dielectric constant are VASP's, of the cells as VASP had left them. A cell counts as relaxed if no force is over 0.15 eV/Å. A learned potential proposes how the ions follow a strain or a field, and directions in which it slides are pinned. That can leave one cell's modulus a fifth too high. The moduli are Voigt's averages, an upper bound. Neighbours are counted within 0.4 Å of the sum of their covalent radii but not across four-membered rings, and their means are over the atoms. The mean bond length averages each kind of bond's median. The formation energy is from the elements' crystals and molecules, whose runs had their own cutoff and k-meshes, with no correction. The electrons' responses are plain r²SCAN's. The spectrum is our DFT code's, of independent electrons on a 2×2×2 mesh, with the empty bands raised by HSE06's shift. Tauc's line is fitted where α is 100,000 to 400,000 per cm. The index is at 1550 nm, from that spectrum alone. The index leaves out the defects' absorption, below the Tauc gap or under 0.25 eV in r²SCAN. A nearly gapless cell's index can be a fifth from the others'. In plain r²SCAN this cell's gap is 0.38 eV at Γ, but 0.09 eV on the spectrum's mesh, so a gap at Γ overstates its band gap.", "check_against_measurements": {"summary": "Against measurements on chalcogenide films and glasses, this method's mean error, and its root-mean-square error in a change, were: density 3% low and 4% (32 cases, and 1 with no value); Young's modulus 14% low and 20% (32 cases); index 7% high and 11% (18 cases); dielectric constant κ 4% high and 24% (8 cases, and 2 with no value); Tauc gap 22% low and 29% (27 cases). Over amorphous materials of all sorts, they were 1% high and 2% for 50 bond lengths, and 1% high and 13% for 53 coordination numbers. Between like materials the Tauc gap did no better than predicting no change. There were too few cases to judge dielectric constant κ. No formation energy or thermal conductivity was compared. The check didn't have our DFT code's relaxation, spectra and levels, so the errors with those are untested.", "properties": {"density": {"bar": "met", "least_change_taken_as_resolved": "10%"}, "Young's modulus": {"bar": "missed, with an error in a change of 20%, against a bar of 13% and 44% for predicting no change", "least_change_taken_as_resolved": "22%"}, "refractive index": {"bar": "missed, with an error in a change of 11%, against a bar of 3.5% and 22% for predicting no change", "least_change_taken_as_resolved": "13%"}, "mean bond length": {"bar": "missed, with an error in a change of 2.7% among films, against a bar of 2% and 22% for predicting no change", "least_change_taken_as_resolved": "4%"}, "mean coordination number": {"bar": "missed, with an error in a change of 13% (15% among films), against a bar of 10% and 69% for predicting no change", "least_change_taken_as_resolved": "17%"}}, "failed": {"Tauc gap, between like materials": "an error in a change of 29%, against a bar of 9% and 24% for predicting no change"}}, "atoms_in_the_cell": {"Ge": 37, "Sb": 26, "Se": 34}, "density_g_per_cm3": 5.232, "youngs_modulus_gpa": null, "mean_coordination": 3.072, "mean_bond_length_angstrom": 2.587, "formation_energy_ev_per_atom": -0.028, "refractive_index": 4.272, "tauc_gap_ev": 0.676, "bulk_modulus_gpa": null, "shear_modulus_gpa": null, "hse06_gap_between_levels_at_gamma_ev": 0.587, "failures": ["It gave no response to a field. The electrons didn't reach self-consistency."], "structure_from_the_learned_potential": {"cubic_cell_side_angstrom": 13.879, "positions_angstrom": {"Ge": [[13.248, 0.52, 4.501], [9.395, 13.879, 12.961], [13.496, 0.2, 12.714], [2.032, 13.384, 4.428], [4.489, 13.003, 5.047], [9.698, 2.482, 4.373], [2.508, 5.219, 11.176], [0.897, 7.28, 7.487], [4.191, 10.364, 12.731], [6.831, 0.066, 4.703], [11.141, 4.528, 4.713], [0.867, 11.871, 1.848], [8.546, 2.113, 2.207], [6.142, 6.488, 13.162], [1.123, 3.385, 2.743], [7.098, 12.937, 12.256], [11.708, 9.282, 6.511], [11.604, 7.96, 3.177], [2.421, 1.096, 10.684], [0.124, 11.819, 7.624], [11.55, 12.643, 13.347], [13.217, 4.276, 6.117], [9.465, 5.948, 5.867], [9.437, 8.393, 5.899], [2.027, 1.293, 6.319], [6.831, 4.143, 11.878], [8.994, 5.648, 8.221], [12.675, 9.291, 1.417], [1.445, 4.517, 4.877], [0.297, 7.976, 11.03], [4.566, 12.548, 7.485], [1.721, 10.35, 12.124], [4.299, 5.628, 2.91], [9.041, 7.313, 11.177], [6.612, 7.463, 10.874], [9.621, 8.325, 13.292], [7.472, 11.696, 10.147]], "Sb": [[9.399, 4.863, 12.17], [6.134, 2.12, 13.429], [0.688, 5.794, 1.638], [2.169, 6.859, 3.946], [11.561, 5.483, 2.229], [7.654, 2.224, 9.827], [5.36, 3.909, 9.65], [11.436, 12.364, 9.759], [5.028, 8.629, 0.658], [3.406, 2.89, 13.404], [3.675, 5.658, 0.302], [8.502, 6.297, 0.719], [6.433, 7.192, 3.368], [5.572, 9.871, 10.509], [10.352, 13.247, 6.744], [13.18, 3.293, 10.783], [3.599, 10.193, 8.375], [4.965, 3.152, 3.723], [8.039, 11.84, 5.907], [6.395, 6.314, 8.464], [5.321, 12.364, 0.269], [7.265, 9.258, 7.22], [7.07, 10.461, 1.558], [6.976, 13.392, 8.189], [3.049, 1.699, 2.114], [5.03, 8.766, 5.433]], "Se": [[13.049, 5.563, 8.095], [9.799, 3.553, 8.856], [12.09, 11.696, 1.634], [13.813, 0.44, 10.334], [1.748, 11.315, 5.847], [12.189, 10.976, 11.798], [0.179, 5.644, 12.071], [1.15, 9.425, 1.379], [7.56, 13.839, 2.42], [5.569, 0.556, 11.105], [7.89, 1.943, 5.867], [9.636, 9.236, 3.666], [7.325, 5.337, 4.996], [1.69, 3.339, 9.647], [13.49, 1.882, 6.754], [10.315, 7.377, 9.184], [2.012, 11.554, 9.951], [12.081, 11.55, 5.713], [12.015, 8.045, 13.393], [13.132, 8.105, 5.006], [3.338, 0.645, 8.284], [8.893, 10.551, 13.51], [9.957, 2.028, 0.305], [10.304, 0.616, 10.796], [6.814, 3.689, 1.747], [13.287, 9.365, 8.364], [10.702, 0.275, 4.271], [4.897, 10.898, 3.89], [12.976, 2.134, 2.708], [2.327, 7.292, 9.655], [9.467, 10.615, 9.481], [3.121, 3.453, 6.199], [1.544, 12.693, 13.391], [13.676, 2.516, 13.248]]}}, "structure_relaxed_by_dft": {"cubic_cell_side_angstrom": 13.942, "positions_angstrom": {"Ge": [[13.155, 0.372, 4.572], [9.574, 0.072, 12.892], [13.499, 0.188, 13.002], [1.933, 13.247, 4.464], [4.477, 13.175, 4.934], [9.742, 2.429, 4.398], [2.297, 5.35, 11.248], [0.808, 7.268, 7.561], [4.297, 10.553, 12.7], [6.957, 0.141, 4.779], [11.153, 4.473, 4.739], [1.578, 11.576, 1.97], [8.619, 2.129, 2.202], [6.117, 6.781, 13.328], [1.032, 3.236, 2.733], [7.287, 13.105, 12.254], [11.696, 9.146, 6.576], [11.842, 7.925, 3.169], [2.523, 1.207, 10.744], [0.03, 11.705, 7.639], [11.53, 12.73, 13.939], [13.232, 4.226, 6.145], [9.426, 5.907, 5.838], [9.466, 8.334, 5.75], [1.929, 1.211, 6.335], [7.252, 3.763, 11.86], [8.896, 5.745, 8.23], [13.07, 9.305, 1.573], [1.363, 4.418, 4.841], [0.467, 8.212, 11.007], [4.471, 12.612, 7.38], [1.772, 10.594, 12.281], [4.272, 5.665, 2.837], [9.044, 7.426, 11.243], [6.594, 7.501, 10.924], [9.725, 8.452, 13.391], [7.554, 11.842, 10.116]], "Sb": [[9.557, 4.993, 12.261], [6.206, 2.037, 13.54], [0.574, 5.607, 1.526], [2.001, 6.763, 3.822], [11.615, 5.441, 2.242], [7.532, 2.305, 9.635], [5.324, 4.12, 10.11], [11.608, 12.651, 9.903], [5.007, 8.859, 0.672], [3.508, 2.921, 13.409], [3.762, 5.707, 0.175], [8.528, 6.355, 0.705], [6.348, 7.299, 3.389], [5.663, 9.966, 10.492], [10.145, 12.977, 6.921], [13.232, 3.124, 10.835], [3.587, 10.292, 8.392], [4.988, 3.189, 3.687], [7.876, 11.71, 5.818], [6.273, 6.327, 8.505], [5.475, 12.492, 0.167], [7.368, 9.1, 7.193], [7.128, 10.588, 1.606], [6.879, 13.348, 8.045], [3.082, 1.706, 2.039], [5.02, 8.875, 5.446]], "Se": [[13.044, 5.531, 8.116], [9.782, 3.755, 9.064], [13.059, 11.572, 2.298], [13.931, 0.481, 10.541], [1.639, 11.165, 5.841], [12.163, 11.326, 12.027], [13.895, 5.969, 11.871], [1.47, 9.094, 1.273], [7.495, 0.072, 2.396], [5.62, 0.542, 11.151], [7.92, 2.196, 5.897], [9.802, 9.155, 3.518], [7.222, 5.412, 4.978], [1.69, 3.389, 9.701], [13.439, 1.843, 6.802], [10.198, 7.527, 9.172], [2.03, 11.637, 9.985], [11.988, 11.442, 5.834], [12.13, 8.331, 13.501], [13.254, 8.066, 5.092], [3.313, 0.652, 8.279], [8.958, 10.674, 13.637], [9.94, 2.166, 0.246], [10.271, 0.786, 10.661], [6.851, 3.721, 1.764], [13.219, 9.288, 8.5], [10.607, 0.165, 4.411], [4.807, 10.97, 3.869], [12.975, 1.918, 2.683], [2.415, 7.32, 9.634], [9.629, 10.954, 9.238], [3.048, 3.357, 6.149], [1.679, 12.881, 13.566], [13.748, 2.639, 13.331]]}}, "structure_as_vasp_had_left_it": {"cubic_cell_side_angstrom": 13.98, "positions_angstrom": {"Ge": [[13.263, 0.456, 4.512], [9.427, 13.909, 13.228], [13.637, 0.258, 12.715], [1.981, 13.286, 4.484], [4.53, 13.211, 4.98], [9.748, 2.494, 4.424], [2.429, 5.447, 11.247], [0.795, 7.364, 7.561], [4.292, 10.493, 12.766], [7.007, 0.091, 4.834], [11.194, 4.523, 4.733], [1.358, 11.712, 1.858], [8.607, 2.149, 2.25], [6.147, 6.747, 13.388], [1.051, 3.313, 2.689], [7.141, 13.15, 12.346], [11.737, 9.254, 6.553], [11.817, 7.97, 3.179], [2.462, 1.19, 10.655], [0.008, 11.788, 7.692], [11.78, 12.923, 13.858], [13.278, 4.274, 6.127], [9.49, 5.92, 5.906], [9.501, 8.359, 5.838], [1.973, 1.232, 6.343], [7.275, 3.74, 11.918], [8.962, 5.682, 8.298], [12.976, 9.292, 1.48], [1.367, 4.459, 4.82], [0.364, 8.253, 11.068], [4.537, 12.68, 7.427], [1.799, 10.54, 12.234], [4.311, 5.659, 2.89], [9.045, 7.401, 11.28], [6.593, 7.472, 10.969], [9.701, 8.434, 13.428], [7.492, 11.797, 10.279]], "Sb": [[9.587, 4.97, 12.313], [6.205, 2.025, 13.597], [0.621, 5.72, 1.512], [2.046, 6.813, 3.853], [11.654, 5.485, 2.218], [7.616, 2.218, 9.738], [5.388, 4.04, 10.105], [11.446, 12.559, 10.01], [5.034, 8.819, 0.712], [3.513, 2.934, 13.434], [3.785, 5.704, 0.225], [8.569, 6.318, 0.733], [6.412, 7.288, 3.411], [5.607, 9.921, 10.516], [10.287, 13.218, 6.805], [13.349, 3.255, 10.745], [3.539, 10.371, 8.349], [4.997, 3.158, 3.72], [8.003, 11.743, 5.93], [6.323, 6.283, 8.545], [5.383, 12.453, 0.235], [7.38, 9.093, 7.259], [7.148, 10.605, 1.611], [6.962, 13.316, 8.163], [3.071, 1.727, 2.035], [5.081, 8.875, 5.483]], "Se": [[13.063, 5.601, 8.084], [9.852, 3.684, 9.124], [12.779, 11.655, 1.991], [13.922, 0.589, 10.22], [1.648, 11.22, 5.923], [12.262, 11.291, 12.103], [0.096, 5.954, 11.985], [1.353, 9.209, 1.299], [7.515, 0.062, 2.442], [5.549, 0.579, 11.181], [8.014, 2.12, 6.002], [9.766, 9.162, 3.58], [7.306, 5.4, 5.001], [1.795, 3.496, 9.68], [13.503, 1.89, 6.775], [10.262, 7.469, 9.238], [2.048, 11.728, 10.012], [12.074, 11.552, 5.8], [12.109, 8.192, 13.505], [13.286, 8.163, 5.058], [3.442, 0.746, 8.268], [9.06, 10.688, 13.753], [9.943, 2.14, 0.316], [10.303, 0.664, 11.026], [6.837, 3.717, 1.774], [13.211, 9.362, 8.5], [10.691, 0.236, 4.357], [4.874, 11.0, 3.924], [13.028, 1.997, 2.621], [2.358, 7.465, 9.657], [9.54, 10.799, 9.561], [3.063, 3.394, 6.123], [1.666, 12.818, 13.487], [13.881, 2.651, 13.217]]}}, "notes_on_the_results": {"why_null": "Values of youngs_modulus_gpa, bulk_modulus_gpa and shear_modulus_gpa that aren't known to be sound are left out."}, "run_times": ["melt and quench on a learned NEP in LAMMPS, and an anneal on PET-MAD-S 1.6, 6 runs (97 to 103 atoms): 884 to 1,270 s each on 4 vCPUs (AMD EPYC).", "r²SCAN+rVV10 relaxation in our DFT code, 6 runs (97 to 103 atoms): 82 to 169 s each on 8 vCPUs (AMD EPYC).", "r²SCAN optical spectrum and HSE06 levels in our DFT code, 6 runs (97 to 103 atoms): 99 to 353 s each on 16 vCPUs (AMD EPYC, Intel Xeon)."]}